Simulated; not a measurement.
{"formula": "Cs2NbSe2S", "space_group": "C2/m", "property": "orbital make-up of the electronic states", "method": {"name": "r²SCAN+rVV10, with Löwdin's projections of the states", "program": "our DFT code", "known_error": "In our tests on 61 crystals, our DFT code and VASP agreed within 0.05 eV on a centre and 1 point on a share nine times in ten, but another choice of orbitals often changes a share by 10 to 60% of itself, and typically moves a centre by 0.1 eV, or by 0.3 for an early metal's d and 0.7 for a metal's p."}, "notes": ["Our DFT code projects the states on free atoms' orbitals, made orthogonal by Löwdin's method, and our own script averages over energy, so counts and shares are approximate.", "A shell's centre is the mean energy of the middle 80% of its filled states, over all its element's atoms, and its marks are the means around their 10% and 90% points. Its count includes its share of the bonds, so a formally empty shell has one too.", "Energies are from the valence-band top, and states are counted down to −17 eV. A shell may have gaps between its marks, so its centre is a mean and needn't be a level. Weight in a distant band can pull a mark far out, and the centre too.", "The shares of the highest filled and the lowest empty state are means over any states that are degenerate with them. Those within 0.3 eV can differ, since a flatter band nearby can outweigh that state.", "The rest of the states lies in shells that aren't named, such as most elements' outer s, or in no orbital, as between the atoms. Most metals' empty p shells aren't projected on, so their neighbours' counts and shares take in part of that weight.", "The empty d shell of Cs isn't projected on, so the other atoms' shares take in part of that weight.", "These states are calculated without spin–orbit coupling, which would split Cs 5p and Se 4p.", "The remaining notes are on the crystal's structure and ground state.", "The gap in r²SCAN+rVV10 is typically 20 to 30% too narrow, by our tests."], "values": {"filled_shells": {"Cs 5p": {"electrons_per_atom": 6.0, "centre_eV": -8.76, "lower_mark_eV": -9.0, "upper_mark_eV": -8.6}, "Nb 4d": {"electrons_per_atom": 4.0, "centre_eV": null, "lower_mark_eV": null, "upper_mark_eV": -0.1}, "Se 4p": {"electrons_per_atom": 4.8, "centre_eV": -2.22, "lower_mark_eV": -3.2, "upper_mark_eV": -1.5}, "S 3p": {"electrons_per_atom": 4.6, "centre_eV": -3.43, "lower_mark_eV": -4.2, "upper_mark_eV": -1.8}}, "shares_within_0.3_eV_of_the_valence_band_top_percent": {"Nb 4d": 73, "Se 4p": 11, "S 3p": 7, "the rest": 9}, "shares_within_0.3_eV_of_the_conduction_band_bottom_percent": {"Nb 4d": 68, "Se 4p": 23, "the rest": 9}, "shares_of_the_highest_filled_state_percent": {"Nb 4d": 73, "Se 4p": 10, "S 3p": 8, "the rest": 9}, "shares_of_the_lowest_empty_state_percent": {"Nb 4d": 66, "Se 4p": 21, "the rest": 12}}, "structure": {"cell": {"a": 14.451, "b": 7.449, "c": 10.415, "beta": 126.61}, "sites": [["Cs", "4i", 0.0809, 0, 0.3485], ["Cs", "4i", 0.2853, 0, 0.1795], ["Nb", "4i", 0.3963, 0, 0.8368], ["Se", "4i", 0.206, 0, 0.7721], ["Se", "4i", 0.3986, 0, 0.6079], ["S", "4g", 0, 0.2477, 0]], "relaxed_in": "r²SCAN+rVV10", "starting_structure": "a calculated one from the Open Quantum Materials Database"}, "ground_state": {"method": "r²SCAN+rVV10", "program": "our DFT code", "energy_above_hull_meV_per_atom": 34, "magnetic_order": "none"}, "notes_on_the_results": {"notes": ["Part of Nb 4d lies far down, among the s bands, which pull its lower mark down to −7.6 eV, and can pull its centre too, which comes out at −2.83 eV, so neither is given as a value.", "The highest energy at which Cs 5p holds most of the states is −8.51 eV, and the next band begins 4.10 eV above that.", "The remaining notes are on the crystal's structure and ground state.", "The crystal's relaxation began in space group P-1 with 12 atoms in the primitive cell, and ended within 0.03 Å of the higher symmetry of space group C2/m."]}, "run_times": {"this_property": ["Our DFT code, r²SCAN+rVV10 single point with density of states (12 atoms, 48 k-points, 504-point k-mesh for the density of states): 2.0 min on 16 vCPUs (Intel Xeon)."]}}